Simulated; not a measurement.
{"formula": "W2Cr3Ge", "space_group": "R-3m", "property": "orbital make-up of the electronic states", "method": {"name": "r²SCAN, with Löwdin's projections of the states", "program": "our DFT code", "known_error": "In our tests on 61 crystals, our DFT code and VASP agreed within 0.05 eV on a centre and 1 point on a share nine times in ten, but another choice of orbitals often changes a share by 10 to 60% of itself, and typically moves a centre by 0.1 eV, or by 0.3 for an early metal's d and 0.7 for a metal's p."}, "notes": ["Our DFT code projects the states on free atoms' orbitals, made orthogonal by Löwdin's method, and our own script averages over energy, so counts and shares are approximate.", "A shell's centre is the mean energy of the middle 80% of its filled states, over all its element's atoms, and its marks are the means around their 10% and 90% points. Its count includes its share of the bonds, so a formally empty shell has one too.", "Energies are from the Fermi level, and states are counted down to −17 eV. A shell may have gaps between its marks, so its centre is a mean and needn't be a level. Weight in a distant band can pull a mark far out, and the centre too.", "Densities of states are of both spins, and are converged to about 5%, except beside narrow peaks and in dips. Those at the Fermi level are averaged over about 0.1 eV, so beside a steep edge they take in its tail.", "The rest of the states lies in shells that aren't named, such as most elements' outer s, or in no orbital, as between the atoms. Most metals' empty p shells aren't projected on, so their neighbours' counts and shares take in part of that weight.", "These states are calculated without spin–orbit coupling, which would split W 5d.", "The remaining notes are on the crystal's structure and ground state.", "r²SCAN puts the magnetic metals Cr, Fe and Co too low in energy beside many of their compounds, so one that has been made can seem unstable, most of all where that element is among its competing phases."], "caution": "The crystal's structure or ground state is in some doubt; see the notes after the results.", "structure": {"cell": {"a": 4.755, "c": 12.158}, "sites": [["W", "6c", 0, 0, 0.3778], ["Cr", "9d", 0.5, 0, 0.5], ["Ge", "3a", 0, 0, 0]], "relaxed_in": "r²SCAN", "starting_structure": "a calculated one from the Alexandria database"}, "values": {"filled_shells": {"W 5d": {"electrons_per_atom": 5.0, "centre_eV": -2.9, "lower_mark_eV": -5.4, "upper_mark_eV": -0.9}, "Cr 3d": {"electrons_per_atom": 5.2, "centre_eV": -2.55, "lower_mark_eV": -4.8, "upper_mark_eV": -0.8}, "Ge 4s": {"electrons_per_atom": 1.2, "centre_eV": -10.62, "lower_mark_eV": -11.6, "upper_mark_eV": -5.0}, "Ge 4p": {"electrons_per_atom": 3.0, "centre_eV": -4.97, "lower_mark_eV": -7.0, "upper_mark_eV": -2.2}}, "states_at_the_fermi_level_per_eV_per_atom": 0.79, "mean_states_per_eV_per_atom_in_ranges_from_the_fermi_level": {"−1.5 to 0 eV": 0.65, "−0.3 to 0 eV": 0.66, "0 to 0.3 eV": 0.94, "0 to 1.5 eV": 1.18}, "shares_at_the_fermi_level_percent": {"Cr 3d": 60, "W 5d": 33, "Ge 4p": 2, "Ge 4s": 1, "the rest": 4}, "states_at_the_fermi_level_per_eV_per_atom_of_its_element": {"W 5d": 0.78, "Cr 3d": 0.96, "Ge 4s": 0.026, "Ge 4p": 0.11}}, "ground_state": {"method": "r²SCAN", "program": "our DFT code", "energy_above_hull_meV_per_atom": 152, "magnetic_order": "ferrimagnetic", "kind_of_order_is_decided_in_this_method": false}, "notes_on_the_results": {"notes": ["Within 1.5 eV of the Fermi level the density of states, per eV and atom and averaged over about 0.1 eV, is highest (1.32) at +1.30 eV. Within 1.5 eV of the Fermi level it is lowest (0.24) at −0.65 eV.", "The remaining notes are on the crystal's structure and ground state.", "DFT often gives a metal weak moments that the real one lacks, so this one's may not be real."]}, "run_times": {"this_property": ["Our DFT code, r²SCAN single point with density of states (12 atoms, 405 k-points, 2,304-point k-mesh for the density of states, spin-polarised): 2.7 min on 16 vCPUs (AMD EPYC)."]}}